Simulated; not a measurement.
{"formula": "BaCdSbI", "space_group": "R-3m", "property": "electric field gradients and quadrupole couplings", "method": {"name": "r²SCAN+rVV10", "program": "dft", "known_error": "In our tests on 74 crystals, 83 quadrupole couplings of various elements lay typically 10% from the measured ones, and within 25% four times in five, though small ones can be far off."}, "notes": ["The gradients are for atoms at rest. Vzz is the tensor's principal value of largest size. A coupling is the size of eQVzz/h, for the isotope's tabulated quadrupole moment Q (Stone, IAEA, INDC(NDS)-0833, 2021).", "Spin–orbit coupling is left out, which can move the gradients at and beside Sb and I. In our tests it moved some heavy elements' by next to nothing, and Bi's in Bi₂Se₃ by over half.", "The remaining notes are on the crystal's structure and ground state.", "The ground state's two gaps alone don't show whether spin–orbit coupling has inverted the bands.", "With spin–orbit coupling a gap in r²SCAN+rVV10 is usually too narrow, unless the bands are inverted, so it needn't be nearer the real one than the gap without."], "caution": "The crystal's structure or ground state is in some doubt; see the notes after the results.", "structure": {"cell": {"a": 4.847, "c": 45.578}, "sites": [["Ba", "6c", 0, 0, 0.0883], ["Cd", "6c", 0, 0, 0.3099], ["Sb", "6c", 0, 0, 0.375], ["I", "6c", 0, 0, 0.2025]], "relaxed_in": "r²SCAN+rVV10", "starting_structure": "a calculated one from the Alexandria database"}, "values": {"sites": {"Ba": {"Vzz_1e21_V_per_m2": 0.35, "asymmetry": 0.0, "isotope": "137Ba", "quadrupole_coupling_size_MHz": 1.99, "highest_NQR_line_MHz": 0.993}, "Cd": {"Vzz_1e21_V_per_m2": 0.56, "asymmetry": 0.0}, "Sb": {"Vzz_1e21_V_per_m2": -7.32, "asymmetry": 0.0, "isotope": "121Sb", "quadrupole_coupling_size_MHz": 96.1, "highest_NQR_line_MHz": 28.8}, "I": {"Vzz_1e21_V_per_m2": 0.92, "asymmetry": 0.0, "Vzz_axis": "along c", "isotope": "127I", "quadrupole_coupling_size_MHz": 15.3, "highest_NQR_line_MHz": 4.58}}}, "ground_state": {"method": "r²SCAN+rVV10", "program": "dft", "energy_above_hull_meV_per_atom": 51, "magnetic_order": "none"}, "notes_on_the_results": {"notes": ["By Löwdin's projections, I's p orbital along the axis of Vzz holds 1.78 electrons, and the two across it 1.78 each on average. These counts move charge from anions to cations, so they compare only between sites with like neighbours, and to about 0.03 electron. In our tests an imbalance of under 0.2 electron followed the gradient poorly.", "The remaining notes are on the crystal's structure and ground state.", "In r²SCAN+rVV10, a gap as narrow as this crystal's is often half the real one, or less."]}, "run_times": {"this_property": ["r²SCAN+rVV10 single point with electric field gradients (8 atoms, 128 k-points): 31 s on 4 vCPUs (Intel Xeon).", "r²SCAN+rVV10 single point (8 atoms, 128 k-points): 19 s on 4 vCPUs (Intel Xeon).", "Together these used 3.3 vCPU-minutes."]}}